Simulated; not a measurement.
{"formula": "TlBa2O3Br", "space_group": "P4/nmm", "property": "effective masses", "method": {"name": "r²SCAN without spin–orbit coupling or phonons, as the bare bands' conductivity masses, averaged over each edge's carriers at 300 K", "program": "The DFT code and BoltzTraP2 26.3.1"}, "notes": ["A carrier's mass is the harmonic mean over directions.", "The distance to the next band is the least at one k-point, among the states within 0.1 eV of the edge.", "Spin–orbit coupling on its heavy atoms can change the masses markedly.", "Values are capped at 50 mₑ. A heavier mass is only rough, and the interpolation's noise can make it far too light."], "caution": "Some of these results are doubtful; see the notes after them.", "structure": {"origin_choice": 2, "cell": {"a": 4.375, "c": 15.481}, "sites": [["Tl", "2c", 0.25, 0.25, 0.2074], ["Ba", "2c", 0.25, 0.25, 0.6585], ["Ba", "2c", 0.25, 0.25, 0.9065], ["Br", "2c", 0.25, 0.25, 0.4244], ["O", "2c", 0.25, 0.25, 0.0668], ["O", "4f", 0.75, 0.25, 0.2323]], "relaxed_in": "r²SCAN", "starting_structure": "a calculated one, made by putting other elements into a structure from the Materials Project or the Crystallography Open Database and relaxing it with the learned potential PET-OMat"}, "values": {"electron_mass_mₑ": 0.31, "electron_masses_by_direction_mₑ": {"in the ab plane": 0.26, "along c": 0.54}, "electron_density_of_states_mass_mₑ": 0.31, "effective_density_of_conduction_states_at_300_K_per_cm3": 4.4e+18, "conduction_bottom_at": "Γ", "distance_to_the_next_conduction_band_eV": 0.18, "hole_mass_mₑ": 0.78, "hole_masses_by_direction_mₑ": {"in the ab plane": 0.52, "along c": "over 50"}, "hole_density_of_states_mass_mₑ": 2.0, "effective_density_of_valence_states_at_300_K_per_cm3": 7.1e+19, "valence_top_at": "A", "distance_to_the_next_valence_band_eV": 0.0}, "ground_state": {"method": "r²SCAN", "program": "dft", "energy_above_hull_meV_per_atom": 17, "magnetic_order": "none"}, "notes_on_the_results": {"notes": ["Holes, whose edge lies at A: 0.52 mₑ in the ab plane and over 45000 along c, with a harmonic mean of 0.78. Their density-of-states mass, with all bands and valleys, is 2.01 mₑ. Two bands meet at the edge, to within 5 meV.", "The gap of these bands, 0.42 eV, is well under HSE06's with spin–orbit coupling, 0.99, so a light band's mass is probably too light.", "The remaining notes are on the crystal's structure and ground state.", "The crystal lies 17 meV per atom above another structure of this formula, one from our own calculations in space group P6_3/mmc.", "In r²SCAN, a gap as narrow as this crystal's is often half the real one, or less."], "on_the_method": {"known_error": "These bands' gap is far from HSE06's, which our tests don't cover, and a light band's mass can then be off by a factor of two or more."}}, "run_times": {"this_property": ["r²SCAN single point with band energies, 2 runs (14 atoms, 72 k-points): 13 s (bands at 1 k-point) and 20 s (bands at 30 k-points) on 4 vCPUs (Intel Xeon).", "r²SCAN single point with band energies, 5 runs (14 atoms, 72 k-points): from 9 s (bands at 112 k-points) to 30 s (bands at 320 k-points) on 16 vCPUs, summing to 72 s.", "BoltzTraP2, band interpolation and Boltzmann transport (14 atoms, 4 bands, 246 irreducible k-points): 7 s on 4 vCPUs (AMD EPYC).", "Together these used 22 vCPU-minutes."]}}